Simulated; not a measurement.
{"formula": "Na2TlNiO4", "space_group": "P2/m", "property": "Bader charges", "method": {"name": "r²SCAN+U (U = 2.4 eV on Ni), with Bader's analysis of the density", "program": "our DFT code", "known_error": "In our tests on over 100 crystals, our DFT code's and VASP's mean charges of an element differed by 0.01 e in the median, and by about 0.3 e at most, in perchlorates, where our DFT code's match a calculation with all the electrons."}, "notes": ["A Bader charge is not an oxidation state: in a salt it's usually smaller, and in an alloy it also counts how the atoms share the space.", "Our own script averages the atoms' charges, and gives any maximum of the density on a bond between two like atoms of a non-metal or metalloid to those atoms.", "Electrons between the atoms, as in an electride, count as an atom's unless the density has a maximum there.", "The values leave out spin–orbit coupling.", "The remaining notes are on the crystal's structure and ground state.", "r²SCAN+U can choose the wrong magnetic order, or give one to a crystal that really has none."], "caution": "The crystal's structure or ground state is in some doubt; see the notes after the results.", "values": {"mean_charges_e": {"Na": 0.87, "Tl": 1.5, "Ni": 1.41, "O": -1.16}, "mean_basin_volumes_Å3": {"Na": 7.9, "Tl": 15.4, "Ni": 8.4, "O": 13.6}}, "structure": {"cell": {"a": 5.457, "b": 3.222, "c": 5.615, "beta": 108.14}, "sites": [["Na", "1a", 0, 0, 0], ["Na", "1e", 0.5, 0.5, 0], ["Tl", "1f", 0, 0.5, 0.5], ["Ni", "1g", 0.5, 0, 0.5], ["O", "2m", 0.2848, 0, 0.71], ["O", "2n", 0.2805, 0.5, 0.2912]], "relaxed_in": "r²SCAN+U (U = 2.4 eV on Ni)", "starting_structure": "a calculated one from the Alexandria database"}, "ground_state": {"method": "r²SCAN+U", "program": "our DFT code", "energy_above_hull_meV_per_atom": 92, "magnetic_order": "antiferromagnetic", "kind_of_order_is_decided_in_this_method": false}, "notes_on_the_results": {"notes": ["The remaining notes are on the crystal's structure and ground state.", "The magnetic order is undecided, since the lowest states are too close to rank with confidence.", "The crystal comes out as a metal with its U, which suits insulators: a U favours moments, and an order of charges or orbitals that would open a gap can be missed."]}, "run_times": {"this_property": ["Our DFT code, r²SCAN+U single point with Bader charges (16 atoms, 8×8×8 k-mesh, spin-polarised): 26 s on 16 vCPUs (AMD EPYC)."]}}